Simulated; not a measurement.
{"formula": "Ce", "space_group": "P6_3/mmc", "property": "relaxed structure and formation energy", "method": {"name": "r²SCAN", "program": "dft", "known_error": "On elements in our tests, it missed measured volumes by 1.5% on average. Its competing phases and elements may have used any of our builds. Put on one zero, their energies agreed within 0.13 meV per atom in nine of ten, but about one magnetic run in fifty ended in another state."}, "notes": ["A learned potential took the relaxation's first steps, and DFT finished it. No distortion of lower symmetry was looked for, except any that an order of spins or orbitals brings, so the crystal may be unstable against one.", "The hull is built from a list of measured and predicted phases of these elements, in the same method. Most of those were relaxed by a learned potential and then loosely by DFT, which in a few left the potential's cell as it was.", "The states at the Fermi level are averaged over about 0.1 eV.", "A label such as Ce1 counts that element's sites, in the structure's order.", "The formation energy is relative to fcc Ce.", "A real form can lie above another if it is made at high pressure or temperature. DFT can also misrank two forms, as r²SCAN puts rutile above anatase, and hcp Co above bcc.", "r²SCAN leaves the 4f electron of trivalent Ce at the Fermi level, which can make an insulator a metal. A partly filled 4f shell has several states in r²SCAN, and a calculation can end in one that is up to 0.1 eV per atom above the lowest."], "structure": {"cell": {"a": 3.306, "c": 10.914}, "sites": [["Ce", "2a", 0, 0, 0], ["Ce", "2c", "1/3", "2/3", 0.25]], "relaxed_in": "r²SCAN", "before_relaxation": {"source": "a calculated one from the Materials Project", "space_group": "P6_3/mmc", "cell": {"a": 3.321, "c": 10.856}, "sites": [["Ce", "2a", 0, 0, 0], ["Ce", "2c", "1/3", "2/3", 0.25]]}}, "values": {"formation_energy_eV_per_atom": 0.07, "energy_above_hull_meV_per_atom": 70, "cohesive_energy_eV_per_atom": 3.9, "band_gap_eV": 0.0, "states_at_fermi_level_per_eV_per_atom": 1.92, "unenhanced_sommerfeld_coefficient_mJ_per_K2_per_mol_of_atoms": 4.51, "density_g_per_cm3": 9.01, "volume_Å3_per_atom": 25.82, "magnetic_order": "none", "dimensions_of_bonding": 3, "is_polar": false, "nearest_neighbours_Å": {"Ce–Ce": 3.31}, "neighbours": {"Ce1": "12 Ce (6 at 3.31 and 6 at 3.33 Å) [cuboctahedron]", "Ce2": "12 Ce (6 at 3.31 and 6 at 3.33 Å) [anticuboctahedron]"}}, "measured": ["The measured resistivity is 82.8 μΩ cm, at room temperature, on a polycrystal (quoted by Wikipedia).", "Measured on Ce (Fm-3m): Sommerfeld coefficient 12.8 mJ/(K² mol of atoms).", "Measured on Ce (alpha, Fm-3m): Sommerfeld coefficient 12.8 mJ/(K²·mol of atoms) (low-temperature heat capacity).", "Measured on Ce (β, hexagonal, P63/mmc): band gap 0 eV (metallic, no gap).", "Measured on Ce (Fm-3m): cohesive energy 420.1 kJ/mol (enthalpy of atomisation at 298 K).", "Measured on Ce (Fm-3m): cohesive energy 101 kcal/mol.", "Measured on Ce (Fm-3m): cohesive energy 417 kJ/mol (0 K).", "Measured on Ce (Fm-3m): density 6.657 g/cm³ (298 K).", "Measured on Ce (fcc, Fm-3m): density 6.78 g/cm³ (293 K).", "Measured on Ce (Fm-3m): density 6.77 g/cm³ (298 K).", "Measured on Ce (Fm-3m): volume 34.37 Å³/atom (diffraction)."], "notes_on_the_results": {"notes": ["Another structure of this formula, a measured one (COD 9010987) in space group Fm-3m, lies 68 meV per atom below the crystal. That structure has a formation energy of 0.001 eV per atom and 25.4 Å³ per atom, and is listed with 1 atom in its primitive cell. On its own mesh of k-points, that structure's gap is zero in r²SCAN.", "The relaxed crystal is itself among the listed phases, one from the Materials Project, and the Materials Project or the COD lists a sample in its space group.", "No lower state came from starting with parallel spins."]}, "run_times": {"relaxation_and_ground_state": ["r²SCAN single point, 3 runs (4 atoms): from 4 s (484 k-points, light settings) to 13 s (484 k-points, spin-polarised, light settings) on 4 vCPUs (AMD EPYC), summing to 25 s.", "r²SCAN relaxation (4 atoms, 484 k-points, 5 steps): 12 s on 4 vCPUs (AMD EPYC).", "r²SCAN relaxation (4 atoms, 2,400 k-points, 6 steps): 11 s on 16 vCPUs (AMD EPYC).", "r²SCAN single point with band energies (4 atoms, 576 k-points, bands at 184 k-points): 12 s on 4 vCPUs (AMD EPYC).", "Together these used 6.2 vCPU-minutes."]}}